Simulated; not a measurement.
{"film": "hydrogenated amorphous silicon nitride (SiN:H) with 20% H", "guest": "Rb", "charge": "+1", "method": "Plane-wave PAW DFT in our DFT code, at Γ, in fixed periodic cells with one added atom of the guest. Many starts were proposed by a learned potential, and r²SCAN found every structure here, with a cutoff of 330 eV, coarse grids and a held total spin. Energies are single points at those structures, with a free spin and the program's search for lower electronic states, in r²SCAN, r²SCAN+rVV10 and PBEsol at 570 eV, and in HSE06 and DD-PBE0 at 510 eV. (The cutoffs are smooth, and the program's warnings quote their upper ends, 10% higher.) Another method may prefer another site, spin or path than r²SCAN's. DD-PBE0 is PBE0 with 1/ε∞ of exact exchange, here 0.28. A full shell with a wide gap was tested for a magnetic state only in r²SCAN. There is no spin–orbit coupling, and no thermal or zero-point term. A cell's highest filled and lowest empty Kohn–Sham levels are given where they lie at the guest, shifted for its images, which can put them outside the gap.", "cells": "The film is modelled by 5 periodic cells, with no surface, which were chosen from 12 for a low energy and a wide gap. Each was built from chosen groups, with no dangling bond, by Wooten, Winer and Weaire's bond switching on our own rough springs, at a chosen 2.5 g/cm³, so its chemistry is assumed, and a deposited film has more defects. The learned potential PET-MAD-S 1.6 then relaxed each, with or without a brief anneal, and kept whichever of 40 or more local disturbances lowered it, and r²SCAN+rVV10 relaxed it to zero stress. This record uses 4 of them. Once relaxed, the fourth has one twofold N.", "check_against_measurements": "This has only loose comparisons. r²SCAN's barrier of Cu⁺ is 31% over a tracer's 1.1 eV in a CVD nitride with 16% H (Gupta et al., Appl. Phys. Lett., 1992, where the charge is our assumption). Na⁺'s is nine times a fit to flat-band shifts, whose prefactor is too low for a hop in the bulk. In the method's main check, which it missed, singly charged ions' barriers in SiO₂ and As₂Se₃ were about a quarter too low.", "known_errors": "Cells' barriers scatter by a median 21% of their mean. A missed chain leaves a barrier too high, and a missed site too low. Searched twice as hard from another seed, 11 barriers under 2.8 eV moved by a mean of 7% (37% at worst). Higher ones are usually too high: 11 moved by a mean of 12% (39% at worst), mostly downwards. The RPA, at r²SCAN's structures, differed from 113 full shells' barriers by a mean of 4%, and VASP's r²SCAN from 14 barriers by 1%. In cells four times as large, 9 barriers at charge +1 moved by a mean of 1.4%, and 3 other saddles weren't found again. Real films have rarer and deeper traps, and other defects, than a few small cells do.", "film_alone": {"atoms_in_a_cell": {"Si": 44, "N": 62, "H": 26}, "density_g_per_cm3": 2.55, "r²SCAN_permittivity_at_Γ_as_a_median_of_three_cells": {"static": 6.71, "optical": 3.53}, "gap_at_Γ_eV": {"r²SCAN": 4.3, "r²SCAN+rVV10": 4.19, "PBEsol": 3.71, "HSE06": 5.17, "DD-PBE0": 6.19}, "flaws_summed_over_these_cells": {"N with 4 bonds": 1, "N with 2 bonds": 1}}, "definitions": "A cell's barrier is the highest top on the lowest chain of hops found that takes the guest from its lowest site to a site at least 10 Å away, and counts from the lowest site. The search, in r²SCAN, pulled the guest from the low sites in many directions, ran elastic bands between some of them, converged the saddles that mattered, and relaxed to both sides of each. The other methods were run only at the first site and r²SCAN's one or two highest tops, so they can miss their own highest. It's that atom's own barrier, with no field and no other defect. The charge is the whole cell's, and the barrier has no correction for its images. The film's strain energy is that of its atoms as they stand, with the guest taken away, over the untouched film. Its lasting change compares the last site with the first, each emptied and relaxed. Two of the film's atoms count as bonded up to 0.33 Å over their covalent radii's sum, unless both are Si, Ge, B or P and they share two or more N, O or C neighbours. A bond is listed as broken or made only if their distance also changes by over 0.5 Å, and a metal's contacts with metals, Si or Ge aren't listed.", "this_charge's_mean_energy_over_the_stablest_at_mid-gap_eV": {"r²SCAN": 0.0, "HSE06": 0.0}, "mean_barrier_eV": {"r²SCAN": 2.7, "r²SCAN+rVV10": 2.72, "PBEsol": 2.44, "HSE06": 2.55, "DD-PBE0": 2.54}, "methods_spread_percent_of_r²SCAN's": 10, "methods_agree_on_the_cells'_order": true, "rates": {"about": "log₁₀ of the rate a second of such a move, from each method's mean barrier, with an assumed prefactor of 10¹³ a second, no field, and the film and the charge unchanged. An error of 0.2 eV is 1.5 powers of ten at 400 °C.", "100 °C": {"r²SCAN": -23.5, "r²SCAN+rVV10": -23.7, "PBEsol": -20.0, "HSE06": -21.4, "DD-PBE0": -21.3, "r²SCAN's_slowest_and_fastest_cells": [-33.7, -14.9]}, "400 °C": {"r²SCAN": -7.2, "r²SCAN+rVV10": -7.4, "PBEsol": -5.3, "HSE06": -6.1, "DD-PBE0": -6.0, "r²SCAN's_slowest_and_fastest_cells": [-12.9, -2.4]}}, "by_cell": {"cell 1": {"search": "180 pulls and 3 bands met 34 sites and 8 converged saddles, in 4,943 force calls, of which the last 3,837 gained little or nothing.", "barrier_eV": {"r²SCAN": 2.64, "r²SCAN+rVV10": 2.65, "PBEsol": 2.37, "HSE06": 2.49, "DD-PBE0": 2.47}, "r²SCAN": {"lowest_site": {"film's_bonds_changed": "none", "neighbours_Å": "H 2.65, H 2.72, N 2.79, H 2.88, N 2.91, N 2.98, N 3.30, N 3.49", "guest's_Bader_charge_e": 0.85, "cell's_moment_μB": 0, "film's_strain_energy_eV": 0.53, "atoms_within_3.6_Å_of_the_guest_xyz": "H 1.81 0.47 1.88; H 0.34 0.14 -2.70; N 0.38 -2.65 0.80; H -2.24 -1.53 0.97; N -2.02 1.24 -1.70; N -1.32 2.60 0.61; H -0.52 -2.76 1.26; H 2.54 1.49 -1.02; N 0.65 1.11 -2.85; H -0.59 3.11 0.14; N 3.18 -0.89 0.10; H -3.01 0.55 1.34; Si -2.66 2.13 -0.35; Si 2.91 -0.51 1.79; Si -0.81 2.02 -2.69; N -0.93 -2.89 -1.73; Si 0.47 -3.40 -0.76; H 2.69 2.15 0.70"}, "highest_top": {"distance_from_the_lowest_site_Å": 9.1, "film's_bonds_changed_since_then": "none", "neighbours_Å": "H 2.30, H 2.41, H 2.42, N 2.43, H 2.69, N 2.75, N 3.04", "guest's_Bader_charge_e": 0.79, "cell's_moment_μB": 0, "film's_strain_energy_eV": 1.43, "atoms_within_3.6_Å_of_the_guest_xyz": "H -1.10 0.96 1.78; H -1.45 1.05 -1.61; H -0.80 -1.25 1.91; N 1.64 -0.11 -1.79; H 1.99 0.48 1.74; N -2.67 -0.62 0.13; N 1.21 0.56 2.40; H 1.75 0.87 -2.02; Si 0.24 -0.79 2.85; Si -2.50 0.60 1.54; Si -2.63 0.17 -1.44; Si 2.84 -0.76 -0.75; N 2.18 -2.11 0.11; N 3.38 0.49 0.27"}, "hops": [{"top_eV": 1.27, "neighbours_at_the_top_Å": "H 2.30, H 2.39, H 2.56, H 2.73, H 2.90", "next_site_eV": 0.42, "neighbours_there_Å": "H 2.72, N 2.76, N 2.80, H 2.87, H 2.93, N 3.04, N 3.05, N 3.48", "guest_moves_Å": 4.9, "film's_largest_move_Å": 2.0, "lesser_sites_passed": 2}, {"top_eV": 1.58, "neighbours_at_the_top_Å": "H 2.42, N 2.54, N 2.78, N 2.80, Si 2.90, N 3.25, N 3.49", "next_site_eV": 0.45, "neighbours_there_Å": "H 2.41, N 2.65, N 2.75, N 2.90, H 2.96, N 2.97", "guest_moves_Å": 4.7, "film's_largest_move_Å": 2.0, "lesser_sites_passed": 1}, {"top_eV": 1.68, "neighbours_at_the_top_Å": "H 2.38, H 2.65, H 2.67, N 2.67, H 2.87, N 3.09", "next_site_eV": 0.35, "neighbours_there_Å": "H 2.37, N 2.66, N 2.74, N 2.97, N 3.00, H 3.08", "guest_moves_Å": 0.2, "film's_largest_move_Å": 1.5, "lesser_sites_passed": 3}, {"top_eV": 2.64, "neighbours_at_the_top_Å": "H 2.30, H 2.41, H 2.42, N 2.43, H 2.69, N 2.75, N 3.04", "next_site_eV": 0.45, "neighbours_there_Å": "H 2.57, H 2.58, H 2.65, H 2.66, H 2.71, H 2.82, H 2.88, N 3.41", "guest_moves_Å": 5.9, "film's_largest_move_Å": 1.5, "lesser_sites_passed": 1}], "film's_bonds_changed_at_the_end": "none", "lasting_change_in_the_film_eV": 0.0}}, "cell 2": {"search": "159 pulls and 9 bands met 34 sites and 11 converged saddles, in 5,734 force calls, of which the last 3,784 gained little or nothing.", "barrier_eV": {"r²SCAN": 2.06, "r²SCAN+rVV10": 2.1, "PBEsol": 1.94, "HSE06": 1.96, "DD-PBE0": 1.95}, "r²SCAN": {"lowest_site": {"film's_bonds_changed": "none", "neighbours_Å": "H 2.59, N 2.74, N 2.77, N 2.80, N 2.88, N 3.06, N 3.07, N 3.20, N 3.24, N 3.33", "guest's_Bader_charge_e": 0.81, "cell's_moment_μB": 0, "film's_strain_energy_eV": 0.61, "atoms_within_3.6_Å_of_the_guest_xyz": "H 1.82 0.53 -1.76; N -2.64 -0.72 0.10; N 0.77 2.66 -0.23; N 2.24 -1.30 -1.07; N -1.03 -1.72 2.07; N 1.34 1.13 -2.42; N 2.36 0.99 1.68; N -2.37 1.88 0.53; N 1.88 -1.76 1.90; N -2.39 0.70 -2.08; Si 1.57 2.50 1.34; N 0.32 -3.09 -1.19; Si -3.08 0.50 1.24; Si -2.43 -2.13 1.04; Si 1.31 -2.16 -2.28; Si -2.89 -0.87 -1.60; H 3.15 1.02 1.02; Si 2.80 -2.06 0.44; H 3.08 -0.87 -1.45; Si -2.64 2.13 -1.18"}, "highest_top": {"distance_from_the_lowest_site_Å": 7.1, "film's_bonds_changed_since_then": "none", "neighbours_Å": "H 2.47, N 2.48, N 2.61, N 2.69, N 2.95, N 2.96, N 3.22", "guest's_Bader_charge_e": 0.81, "cell's_moment_μB": 0, "film's_strain_energy_eV": 1.45, "atoms_within_3.6_Å_of_the_guest_xyz": "H 1.13 -2.12 -0.56; N 1.92 -1.51 -0.39; N -0.73 2.47 -0.43; N -2.60 0.33 -0.62; N 0.11 0.47 2.91; N -1.56 -1.44 2.06; Si -2.29 1.87 0.22; H -0.25 3.09 0.20; H 0.49 1.39 2.78; Si 2.30 -1.74 1.29; Si -1.57 0.21 2.80; N -0.75 1.20 -2.90; N -2.10 1.70 1.96; Si -2.31 0.40 -2.42; H 2.76 1.96 0.76; N 1.02 -2.95 1.58; Si -0.47 2.74 -2.14; H -0.29 -2.98 -1.97"}, "hops": [{"top_eV": 1.62, "neighbours_at_the_top_Å": "H 2.26, N 2.63, N 2.63, H 2.80, N 2.80, N 3.09, N 3.19, N 3.27", "next_site_eV": 0.42, "neighbours_there_Å": "H 2.30, N 2.82, N 2.85, N 2.85, N 2.86, N 3.05, N 3.05, N 3.42", "guest_moves_Å": 5.2, "film's_largest_move_Å": 1.5, "lesser_sites_passed": 1}, {"top_eV": 2.06, "neighbours_at_the_top_Å": "H 2.47, N 2.48, N 2.61, N 2.69, N 2.95, N 2.96, N 3.22", "next_site_eV": 0.76, "neighbours_there_Å": "H 2.39, H 2.62, N 2.74, N 2.77, N 2.80, N 2.81, N 3.31", "guest_moves_Å": 4.6, "film's_largest_move_Å": 1.5, "lesser_sites_passed": 1}, {"top_eV": 1.34, "neighbours_at_the_top_Å": "H 2.16, H 2.46, H 2.62, N 2.63, H 3.06, N 3.07, N 3.35", "next_site_eV": 1.17, "neighbours_there_Å": "H 2.23, H 2.41, H 2.47, H 2.60, N 3.05", "guest_moves_Å": 2.4, "film's_largest_move_Å": 1.1}], "film's_bonds_changed_at_the_end": "none", "lasting_change_in_the_film_eV": 0.03}}, "cell 3": {"search": "14 paths that a learned potential proposed, 403 pulls (4 of them drawing together atoms of the film that had lost a bond) and 9 bands met 107 sites and 59 converged saddles, in 19,793 force calls, of which the last 7,260 gained little or nothing. It had gone on from a lower site that was found after it first ended.", "barrier_eV": {"r²SCAN": 3.46, "r²SCAN+rVV10": 3.47, "PBEsol": 3.02, "HSE06": 3.27, "DD-PBE0": 3.26}, "r²SCAN": {"lowest_site": {"film's_bonds_changed": {"broken": {"Si–N": 4}, "made": {"Si–N": 4}}, "neighbours_Å": "H 2.38, H 2.60, H 2.71, H 2.97, N 2.99, N 3.03, N 3.16", "guest's_Bader_charge_e": 0.85, "cell's_moment_μB": 0, "film's_strain_energy_eV": 0.55, "atoms_within_3.6_Å_of_the_guest_xyz": "H 1.46 -1.88 -0.20; H -1.10 -0.12 2.35; H 1.43 1.39 -1.83; N 1.69 2.10 -1.14; H -0.14 -1.83 -2.33; N -2.75 1.16 -0.07; N -2.57 -1.20 -1.05; H 0.74 0.48 2.97; N -0.78 3.06 0.01; Si -2.86 0.33 -1.65; H -1.11 0.03 -3.14; Si -1.99 -1.30 2.44; H -0.54 3.28 0.98; N -1.35 -2.72 1.66; Si 0.49 3.38 -1.08; N -1.84 0.73 -3.00"}, "highest_top": {"distance_from_the_lowest_site_Å": 8.9, "film's_bonds_changed_since_then": {"made": {"Si–N": 1}}, "neighbours_Å": "H 2.18, H 2.27, H 2.51, N 2.64, H 2.73", "guest's_Bader_charge_e": 0.81, "cell's_moment_μB": 0, "film's_strain_energy_eV": 2.81, "atoms_within_3.6_Å_of_the_guest_xyz": "H -1.16 1.59 0.94; H 1.74 1.14 -0.90; H 0.01 -2.42 -0.68; N -0.19 -2.04 -1.60; N -1.33 -1.34 1.85; H 2.14 -1.65 0.40; Si 2.77 0.14 -1.01; H 0.47 2.33 -1.78; N 2.83 -0.91 0.33; Si -0.87 2.87 0.17; N 0.41 2.96 -1.00; N -2.37 2.31 -0.72; N 2.35 -0.85 -2.38; Si -2.09 -2.62 0.84; Si -2.27 -0.06 2.60; Si 1.24 -2.20 -2.51; Si -0.15 -1.88 3.06"}, "hops": [{"top_eV": 0.92, "neighbours_at_the_top_Å": "H 2.41, H 2.55, H 2.58, H 2.76, N 2.82, N 3.09, N 3.29, N 3.45", "next_site_eV": 0.66, "neighbours_there_Å": "H 2.56, H 2.57, H 2.89, H 3.00, N 3.00, N 3.22, N 3.29, N 3.42, N 3.48", "guest_moves_Å": 2.5, "film's_largest_move_Å": 2.7, "lesser_sites_passed": 1}, {"top_eV": 3.25, "neighbours_at_the_top_Å": "H 2.26, N 2.50, H 2.53, N 2.60, N 2.71", "next_site_eV": 0.24, "neighbours_there_Å": "H 2.64, H 2.67, N 2.70, N 2.85, N 2.86, N 2.87, H 2.88, N 2.94, N 2.97, Si 3.04, N 3.39", "guest_moves_Å": 4.6, "film's_largest_move_Å": 2.7, "lesser_sites_passed": 1}, {"top_eV": 3.46, "neighbours_at_the_top_Å": "H 2.18, H 2.27, H 2.51, N 2.64, H 2.73", "next_site_eV": 0.61, "neighbours_there_Å": "H 2.51, H 2.53, H 2.74, N 2.82, H 2.88, H 2.98, N 3.02, N 3.20, N 3.35", "guest_moves_Å": 5.1, "film's_largest_move_Å": 0.9}], "film's_bonds_changed_at_the_end": "none", "lasting_change_in_the_film_eV": 0.0}}, "cell 4": {"search": "7 paths that a learned potential proposed, 345 pulls and 10 bands met 55 sites and 26 converged saddles, in 11,610 force calls, of which the last 3,818 gained little or nothing.", "barrier_eV": {"r²SCAN": 2.63, "r²SCAN+rVV10": 2.66, "PBEsol": 2.42, "HSE06": 2.5, "DD-PBE0": 2.49}, "r²SCAN": {"lowest_site": {"film's_bonds_changed": "none", "neighbours_Å": "N 2.71, N 2.88, N 2.96, N 2.99, N 3.03, N 3.14, N 3.22, N 3.29, N 3.32", "guest's_Bader_charge_e": 0.83, "cell's_moment_μB": 0, "film's_strain_energy_eV": 0.47, "atoms_within_3.6_Å_of_the_guest_xyz": "N 1.71 -1.48 -1.49; N 0.28 -2.69 1.01; N 0.44 2.21 -1.92; N -1.25 2.67 0.45; N -2.85 0.57 -0.85; H 0.10 1.54 -2.61; N 3.06 -0.21 0.69; H 2.10 2.23 0.77; N -0.45 1.42 2.85; Si 0.38 -1.94 2.58; H -0.67 -3.05 0.98; Si -2.74 1.75 0.46; N 1.54 -0.64 2.83; N -1.23 -1.20 2.84; H -3.32 -0.26 -0.51; Si 3.06 -1.47 -0.48; N -2.86 0.68 1.77; H -1.49 0.09 -3.11; Si -0.91 3.09 -1.25; Si 3.23 1.44 0.25; Si -1.80 0.40 3.05"}, "highest_top": {"distance_from_the_lowest_site_Å": 8.0, "film's_bonds_changed_since_then": "none", "neighbours_Å": "H 2.15, H 2.39, H 2.40, N 2.77, N 2.88", "guest's_Bader_charge_e": 0.82, "cell's_moment_μB": 0, "film's_strain_energy_eV": 1.75, "atoms_within_3.6_Å_of_the_guest_xyz": "H 0.24 1.22 -1.75; H 1.44 -0.52 -1.83; H -1.30 -1.04 1.73; N -0.68 -0.51 2.35; N 0.97 -2.57 -0.36; H 0.08 -2.71 -0.84; N -2.02 1.68 1.17; H -1.04 -0.50 -2.76; Si 2.09 -1.77 -1.39; H -2.43 -2.15 0.08; Si 0.00 2.63 -1.95; Si -1.60 0.97 2.68; N -2.43 -2.17 -0.94; H 1.99 -1.09 2.72"}, "hops": [{"top_eV": 0.65, "neighbours_at_the_top_Å": "N 2.69, H 2.72, N 2.73, N 2.73, H 3.02, N 3.40", "next_site_eV": 0.05, "neighbours_there_Å": "H 2.63, H 2.95, N 3.16, N 3.28", "guest_moves_Å": 5.0, "film's_largest_move_Å": 1.6, "lesser_sites_passed": 3}, {"top_eV": 2.63, "neighbours_at_the_top_Å": "H 2.15, H 2.39, H 2.40, N 2.77, N 2.88", "next_site_eV": 1.62, "neighbours_there_Å": "H 2.28, H 2.53, H 2.55, N 2.61, H 2.82, N 2.87, N 2.94, H 3.04", "guest_moves_Å": 5.9, "film's_largest_move_Å": 1.5, "lesser_sites_passed": 7}, {"top_eV": 1.8, "neighbours_at_the_top_Å": "H 2.26, H 2.29, H 2.50, N 2.63, H 2.72, N 2.82, N 2.87, H 3.08", "next_site_eV": 1.49, "neighbours_there_Å": "H 2.27, H 2.56, H 2.59, H 2.61, N 2.63, N 2.84, N 2.98", "guest_moves_Å": 0.1, "film's_largest_move_Å": 1.9}, {"top_eV": 2.46, "neighbours_at_the_top_Å": "H 2.43, N 2.59, N 2.72, H 2.72, N 2.97, N 2.99, N 3.39", "next_site_eV": 2.01, "neighbours_there_Å": "N 2.51, H 2.59, N 2.70, N 2.82, H 2.83, N 2.87, N 3.04, N 3.06, N 3.21", "guest_moves_Å": 2.4, "film's_largest_move_Å": 2.0, "lesser_sites_passed": 2}], "film's_bonds_changed_at_the_end": "none", "lasting_change_in_the_film_eV": 0.0}}}, "doubts": ["Some of these results are doubtful; see the notes after them."], "notes_on_the_results": {"doubts": ["At the lowest site in cell 4, the guest binds to or undoes a flaw of the cell's own (N with 2 bonds), which may hold some of the charge, and may be rarer in a real film."]}, "run_times": ["further relaxations at one charge, in r²SCAN at the searches' cutoff, in our DFT code, 4 runs (133 atoms): 524 to 1,062 s each on 8 vCPUs (AMD EPYC, AMD EPYC 9755).", "a stretch of the search for hops, in r²SCAN at the searches' cutoff, in our DFT code, 9 runs (133 atoms): 233 to 7,523 s each on 16 vCPUs (AMD EPYC, AMD EPYC 9755, Intel Xeon, Intel Xeon 6975P-C).", "single points in r²SCAN, with the search for lower states, in our DFT code, 13 runs (132 to 133 atoms): 55 to 555 s each on 8 vCPUs (AMD EPYC, Intel Xeon).", "single points in r²SCAN, then r²SCAN+rVV10, then PBEsol, with the search for lower states, in our DFT code, 9 runs (133 atoms): 53 to 217 s each on 8 vCPUs (AMD EPYC, Intel Xeon).", "single points in HSE06, then DD-PBE0, with the search for lower states, in our DFT code, 7 runs (133 atoms): 14 to 16 s each on one H100.", "relaxations of the film with the guest taken out, in r²SCAN at the searches' cutoff, in our DFT code, 5 runs (132 atoms): 141 to 689 s each on 4 vCPUs (Intel Xeon).", "bands that could complete a lower chain, in r²SCAN at the searches' cutoff, in our DFT code, 3 runs (133 atoms): 18 to 37 s each on one H100.", "single points in HSE06, then DD-PBE0, with the search for lower states, in our DFT code, 2 runs (133 atoms): 132 to 272 s each on 16 vCPUs (Intel Xeon).", "searches for saddles and their ends with a learned potential, and not DFT, 6 runs (133 atoms): 97 to 187 s each on one shared H100.", "saddles from proposed paths, in r²SCAN at the searches' cutoff, in our DFT code, 2 runs (133 atoms): 1,640 to 1,988 s each on 8 vCPUs (AMD EPYC, Intel Xeon).", "a stretch of the search for hops, in r²SCAN at the searches' cutoff, in our DFT code, 2 runs (133 atoms): 308 to 714 s each on one H100.", "saddles from proposed paths, in r²SCAN at the searches' cutoff, in our DFT code (133 atoms): 93 s on one H100."]}